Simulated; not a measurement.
{"formula": "Nb2WCr", "space_group": "P4/mmm", "property": "orbital make-up of the electronic states", "method": {"name": "r²SCAN, with Löwdin's projections of the states", "program": "our DFT code", "known_error": "In our tests on 61 crystals, our DFT code and VASP agreed within 0.05 eV on a centre and 1 point on a share nine times in ten, but another choice of orbitals often changes a share by 10 to 60% of itself, and typically moves a centre by 0.1 eV, or by 0.3 for an early metal's d and 0.7 for a metal's p."}, "notes": ["Our DFT code projects the states on free atoms' orbitals, made orthogonal by Löwdin's method, and our own script averages over energy, so counts and shares are approximate.", "A shell's centre is the mean energy of the middle 80% of its filled states, over all its element's atoms, and its marks are the means around their 10% and 90% points. Its count includes its share of the bonds, so a formally empty shell has one too.", "Energies are from the Fermi level, and states are counted down to −17 eV. A shell may have gaps between its marks, so its centre is a mean and needn't be a level. Weight in a distant band can pull a mark far out, and the centre too.", "Densities of states are of both spins, and are converged to about 5%, except beside narrow peaks and in dips. Those at the Fermi level are averaged over about 0.1 eV, so beside a steep edge they take in its tail.", "The rest of the states lies in shells that aren't named, such as most elements' outer s, or in no orbital, as between the atoms. Most metals' empty p shells aren't projected on, so their neighbours' counts and shares take in part of that weight.", "These states are calculated without spin–orbit coupling, which would split W 5d.", "The remaining notes are on the crystal's structure and ground state.", "r²SCAN puts the magnetic metals Cr, Fe and Co too low in energy beside many of their compounds, so one that has been made can seem unstable, most of all where that element is among its competing phases.", "r²SCAN can give a metal moments that are too large, or that the real one lacks, and can choose the wrong order."], "structure": {"cell": {"a": 4.491, "c": 3.178}, "sites": [["Nb", "2e", 0, 0.5, 0.5], ["W", "1a", 0, 0, 0], ["Cr", "1c", 0.5, 0.5, 0]], "relaxed_in": "r²SCAN", "starting_structure": "a calculated one from the Alexandria database"}, "values": {"filled_shells": {"Nb 4d": {"electrons_per_atom": 4.2, "centre_eV": -2.18, "lower_mark_eV": -4.0, "upper_mark_eV": -0.6}, "W 5d": {"electrons_per_atom": 5.0, "centre_eV": -2.15, "lower_mark_eV": -3.9, "upper_mark_eV": -0.7}, "Cr 3d": {"electrons_per_atom": 5.1, "centre_eV": -1.58, "lower_mark_eV": -3.3, "upper_mark_eV": -0.4}}, "states_at_the_fermi_level_per_eV_per_atom": 0.74, "mean_states_per_eV_per_atom_in_ranges_from_the_fermi_level": {"−1.5 to 0 eV": 1.3, "−0.3 to 0 eV": 0.97, "0 to 0.3 eV": 0.61, "0 to 1.5 eV": 0.64}, "shares_at_the_fermi_level_percent": {"Cr 3d": 36, "Nb 4d": 33, "W 5d": 15, "the rest": 16}, "states_at_the_fermi_level_per_eV_per_atom_of_its_element": {"Nb 4d": 0.49, "W 5d": 0.43, "Cr 3d": 1.07}}, "ground_state": {"method": "r²SCAN", "program": "our DFT code", "energy_above_hull_meV_per_atom": 129, "magnetic_order": "antiferromagnetic"}, "notes_on_the_results": {"notes": ["Within 1.5 eV of the Fermi level the density of states, per eV and atom and averaged over about 0.1 eV, is highest (1.88) at −0.95 eV. It stays above half of that from −2.43 to −0.12 eV, which reaches beyond those 1.5 eV. Within 1.5 eV of the Fermi level it is lowest (0.48) at +0.35 eV."]}, "run_times": {"this_property": ["Our DFT code, r²SCAN single point with density of states (8 atoms, 396 k-points, 2,541-point k-mesh for the density of states, spin-polarised): 18 s on 16 vCPUs (Intel Xeon)."]}}